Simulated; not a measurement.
{"formula": "Rb3AuF8", "space_group": "P6_3mc", "property": "Mössbauer parameters", "of": {"nucleus": "197Au"}, "method": {"name": "r²SCAN", "program": "dft", "known_error": "Those of linear gold(I) were 11 to 38% too small, and those of square-planar gold(III) up to 1.9 mm/s off, most of all where the measured one is near zero."}, "notes": ["Spin–orbit coupling is left out, which can move the gradients at and beside Au. In our tests it moved some heavy elements' by next to nothing, and Bi's in Bi₂Se₃ by over half."], "caution": "The crystal's structure or ground state is in some doubt; see the notes after the results.", "values": {"sites": {"Au": {"isomer_shift_mm_per_s": null, "quadrupole_splitting_mm_per_s": -0.08, "Vzz_1e21_V_per_m2": -0.76, "asymmetry": 0, "Vzz_axis": "along c"}}}, "structure": {"cell": {"a": 8.288, "c": 7.324}, "sites": [["Rb", "6c", 0.1558, 0.8442, 0], ["Au", "2b", "1/3", "2/3", 0.4725], ["F", "2a", 0, 0, 0.254], ["F", "2b", "1/3", "2/3", 0.9691], ["F", "6c", 0.2206, 0.7794, 0.6137], ["F", "6c", 0.4449, 0.5551, 0.3288]], "relaxed_in": "r²SCAN", "starting_structure": "a calculated one from the Alexandria database"}, "ground_state": {"method": "r²SCAN", "program": "dft", "energy_above_hull_meV_per_atom": 30, "magnetic_order": "none"}, "notes_on_the_results": {"notes": ["The parameters are for atoms at rest. Velocities are for the γ ray of 77.3 keV. The splitting has the sign of eQVzz, for the ground level's tabulated quadrupole moment Q of +547 mb (Stone, IAEA, INDC(NDS)-0833, 2021).", "At Au the isomer shift comes out as +0.47 mm/s.", "By Löwdin's projections in the DFT code, Au's d orbitals hold 8.24 electrons, and dxy + dx²−y² − (dxz + dyz)/2 − dz² is −0.08, with z along the axis of Vzz. These counts move charge from anions to cations, so they compare only between sites with like neighbours, and to about 0.03 electron. A positive imbalance makes Vzz more positive, but uneven p orbitals, which aren't counted, often outweigh it.", "The isomer shift is against a source in Pt, from the density at the nucleus by a straight line that is fitted to the measured shifts of 12 sites. It misses those by nearly a fifth of their range, so the shift isn't given as a value.", "The remaining notes are on the crystal's structure and ground state.", "In r²SCAN, a gap as narrow as this crystal's is often half the real one, or less."]}, "run_times": {"this_property": ["r²SCAN single point with electric field gradients (24 atoms, 5×5×5 k-mesh): 29 s on 4 vCPUs (Intel Xeon).", "r²SCAN single point (24 atoms, 5×5×5 k-mesh): 78 s on 4 vCPUs (Intel Xeon).", "Together these used 7.1 vCPU-minutes."]}}